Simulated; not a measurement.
{"formula": "Rb2Fe2Cl7", "space_group": "C2/m", "property": "band gap", "method": {"name": "HSE06, without phonons or spin–orbit coupling", "program": "dft", "known_error": "In our tests on 44 magnetic insulators of 3d metals, HSE06 missed the measured gap, mostly an edge of absorption, by 0.7 eV on average, and was usually too wide."}, "notes": ["Whether the gap is direct is judged in the zone of the magnetic cell, which is twice as large as the crystal's primitive cell and folds its bands.", "The remaining notes are on the crystal's structure and ground state.", "r²SCAN+U+rVV10 can choose the wrong magnetic order, or give one to a crystal that really has none."], "caution": "Some of these results are doubtful; see the notes after them.", "structure": {"cell": {"a": 9.656, "b": 11.035, "c": 6.69, "beta": 97.76}, "sites": [["Rb", "4g", 0, 0.253, 0], ["Fe", "4i", 0.2455, 0, 0.4713], ["Cl", "2c", 0, 0, 0.5], ["Cl", "4i", 0.342, 0, 0.7926], ["Cl", "8j", 0.2782, 0.1644, 0.2894]], "relaxed_in": "r²SCAN+U+rVV10 (U = 2.5 eV on Fe)", "starting_structure": "a calculated one from the Alexandria database"}, "values": {"band_gap_eV": 1.25, "gap_type": "direct", "least_direct_gap_eV": 1.25, "sizes_of_the_largest_moments_within_atomic_spheres_μB": {"Fe": 3.74, "Cl": 0.14}}, "ground_state": {"method": "r²SCAN+U+rVV10", "program": "dft", "energy_above_hull_meV_per_atom": 104, "band_gap_eV": 0.97, "magnetic_order": "antiferromagnetic", "kind_of_order_is_decided_in_this_method": false}, "notes_on_the_results": {"notes": ["Those differ slightly, which adds to the error of any difference between the runs, and can by itself fail a check.", "HSE06 was started in more than one way, since it can stay in whichever state of an open shell it begins with.", "The run that is given began from the ground state's own filling of the orbitals, with a U on the d or f orbitals in its semilocal first stage alone.", "It ends 13 meV per atom below the state that HSE06 reaches from r²SCAN+U+rVV10's moments alone, on the same structure.", "The remaining notes are on the crystal's structure and ground state.", "The crystal's relaxation moved far from the starting structure.", "The magnetic order is undecided, since the lowest states are too close to rank with confidence."]}, "run_times": {"this_property": ["HSE06 single point with band energies, 2 runs (22 atoms, 12 k-points, bands at 4 k-points, spin-polarised): 60 to 62 s each on 32 vCPUs (Intel Xeon).", "PBEsol+U single point (22 atoms, 4 k-points, spin-polarised): 18 s on 4 vCPUs (Intel Xeon).", "PBEsol+U search for the lowest filling of the orbitals (22 atoms, 4 k-points, spin-polarised, light settings): 94 s on 4 vCPUs (Intel Xeon).", "PBEsol+U single point (22 atoms, 4 k-points, spin-polarised): 21 s on 4 vCPUs (Intel Xeon).", "HSE06 single point with band energies (22 atoms, 12 k-points, bands at 4 k-points, spin-polarised): 8.7 min on 32 vCPUs (Intel Xeon).", "Together these used 5.9 vCPU-hours."]}}